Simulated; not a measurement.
{"formula": "Cs3K3CdCl8", "space_group": "R-3m", "property": "band gap", "method": {"name": "HSE06, without phonons or spin–orbit coupling, but for the values that name the coupling", "program": "dft"}, "notes": ["Coordinates of k are in the reciprocal axes of the conventional cell."], "values": {"band_gap_eV": 5.37, "gap_type": "indirect", "valence_top_at": "zone-boundary point k = (0, 0, 1.5)", "conduction_bottom_at": "Γ", "least_direct_gap_eV": 5.41, "least_direct_gap_at": "Γ", "band_gap_with_spin_orbit_eV": 5.36}, "structure": {"cell": {"a": 8.893, "c": 23.658}, "sites": [["Cs", "9d", 0.5, 0, 0.5], ["K", "9e", 0.5, 0, 0], ["Cd", "3a", 0, 0, 0], ["Cl", "6c", 0, 0, 0.2605], ["Cl", "18h", 0.1436, 0.8564, 0.0637]], "relaxed_in": "r²SCAN+rVV10", "starting_structure": "a calculated one from the Alexandria database"}, "ground_state": {"method": "r²SCAN+rVV10", "program": "dft", "energy_above_hull_meV_per_atom": 56, "band_gap_eV": 4.56, "magnetic_order": "none"}, "notes_on_the_results": {"notes": ["The gap with spin–orbit coupling is HSE06's, less the 0.01 eV that the coupling takes from the gap in r²SCAN on this structure."], "on_the_method": {"known_error": "In our tests on ten ionic halides to which it gave 4 to 6 eV, HSE06 was 1.1 to 2.6 eV narrower than the measured band gap."}}, "run_times": {"this_property": ["HSE06 single point with band energies (15 atoms, 16 k-points, bands at 2 k-points): 26 s on 16 vCPUs (Intel Xeon).", "r²SCAN single point, 2 runs (15 atoms): 12 s (25 k-points) and 21 s (108 k-points) on 4 vCPUs (Intel Xeon).", "r²SCAN single point with band energies (15 atoms, 25 k-points, bands at 29 k-points): 5 s on 16 vCPUs (Intel Xeon).", "r²SCAN single point with band energies (15 atoms, 25 k-points, bands at 6 k-points): 13 s on 4 vCPUs (Intel Xeon).", "r²SCAN+SOC single point with band energies (15 atoms, 25 k-points, with a search for the band edges over many further k-points): 19 s on 16 vCPUs (Intel Xeon).", "Together these used 16 vCPU-minutes.", "Of these, the runs added for a study of the band edges with spin–orbit coupling (methods run: r²SCAN, r²SCAN+SOC) used 9.5 vCPU-minutes.", "A calculation may also rest on runs that weren't added for it."]}}